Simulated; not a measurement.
{"formula": "BaHfN2", "space_group": "P4/nmm", "property": "elastic stiffness", "method": {"name": "r²SCAN, from the stresses under strains of about 1% with the atoms relaxed, at 0 K", "program": "dft", "known_error": "In our tests of r²SCAN on semiconductors and insulators without moments, the bulk modulus was typically 6% from the measured one (167 crystals), and the shear modulus 4%, mostly too high (57)."}, "notes": ["The constants are the independent ones, in Voigt's notation, with x along a and y in the plane of a and b.", "The first three moduli are a polycrystal's, as Hill's means of Reuss's and Voigt's bounds, and they give the sound speeds and the Debye temperature. The hydrostatic bulk modulus is a single crystal's, in the limit of zero pressure. The minimum conductivity is Cahill's estimate of what vibrations alone would carry in the same solid fully disordered, at high temperature, and isn't the crystal's.", "An elastically stable crystal can still have unstable vibrations.", "The values leave out spin–orbit coupling.", "The remaining notes are on the crystal's structure and ground state.", "The gap in r²SCAN is typically 20 to 30% too narrow, by our tests."], "values": {"bulk_modulus_GPa": 112, "shear_modulus_GPa": 44.9, "young_modulus_GPa": 119, "poisson_ratio": 0.32, "elastically_stable": true, "elastic_constants_GPa": {"C11": 175, "C12": 125, "C13": 74.6, "C33": 139, "C44": 35.9, "C66": 110}, "density_g_per_cm3": 7.97, "hydrostatic_bulk_modulus_GPa": 109, "bulk_modulus_bounds_GPa": [109, 115], "shear_modulus_bounds_GPa": [39.2, 50.7], "universal_anisotropy_index": 1.5, "bulk_over_shear_modulus": 2.5, "young_moduli_along_x_y_z_GPa": [81.2, 81.2, 102], "linear_compressibilities_along_x_y_z_per_TPa": [2.11, 2.11, 4.93], "longitudinal_sound_speed_km_per_s": 4.65, "transverse_sound_speed_km_per_s": 2.38, "mean_sound_speed_km_per_s": 2.66, "debye_temperature_K": 303, "minimum_lattice_thermal_conductivity_W_per_m_K": 0.76}, "structure": {"origin_choice": 2, "cell": {"a": 4.132, "c": 8.394}, "sites": [["Ba", "2c", 0.25, 0.25, 0.3486], ["Hf", "2c", 0.25, 0.25, 0.9145], ["N", "2a", 0.75, 0.25, 0], ["N", "2c", 0.25, 0.25, 0.679]], "relaxed_in": "r²SCAN", "starting_structure": "a calculated one from the Materials Project"}, "ground_state": {"method": "r²SCAN", "program": "dft", "energy_above_hull_meV_per_atom": 0, "magnetic_order": "none"}, "run_times": {"this_property": ["r²SCAN relaxation in a fixed cell for the elastic constants, 2 runs (8 atoms, 128 k-points, 6 steps): 13 to 25 s each on 16 vCPUs.", "r²SCAN relaxation in a fixed cell for the elastic constants, 3 runs (8 atoms, 128 k-points): from 9 s (3 steps) to 23 s (6 steps) on 4 vCPUs (AMD EPYC), summing to 54 s.", "Together these used 14 vCPU-minutes."]}}